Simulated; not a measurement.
{"formula": "C15H14INO", "space_group": "P2_1", "property": "relaxed structure and formation energy", "method": {"name": "r²SCAN+rVV10", "program": "dft", "known_error": "On molecular and organic crystals with hydrogen in our tests, none with a Hubbard U, it put 14 formation energies 0.1 eV per atom below their measured enthalpies, and made volumes 5% too small, on average. Its competing phases and elements may have used any of our builds. Put on one zero, their energies agreed within 0.13 meV per atom in nine of ten, but about one magnetic run in fifty ended in another state."}, "notes": ["The values with spin–orbit coupling rest on a further run, with no atom moved. All the others leave it out.", "The hull is built from a list of measured and predicted phases of these elements, in the same method. Most of those were relaxed by a learned potential and then loosely by DFT, which in a few left the potential's cell as it was.", "The formation energy leaves out zero-point energy, which matters with so much hydrogen.", "The cohesive energy is relative to free atoms, and not to free molecules.", "An organic compound can lie far above the hull and still keep, since its bonds change only over high barriers.", "The groups are judged by their atoms' distances, and leave out bonds to metals.", "A label such as C1 counts that element's sites, in the structure's order.", "The formation energy is relative to graphite, H₂ molecules, O₂ molecules, N₂ molecules and solid I₂.", "Our list of phases has no other structure of this formula, so none was compared.", "In a crystal of molecules, the gap in r²SCAN+rVV10 was typically 35 to 45% narrower than by G₀W₀ in our tests."], "structure": {"cell": {"a": 6.088, "b": 11.361, "c": 9.257, "beta": 101.96}, "sites": [["C", "2a", 0.0111, 0, 0.0385], ["C", "2a", 0.0319, 0.6773, 0.6214], ["C", "2a", 0.0628, 0.1104, 0.5014], ["C", "2a", 0.0852, 0.2726, 0.3331], ["C", "2a", 0.18, 0.627, 0.1697], ["C", "2a", 0.1896, 0.5302, 0.0788], ["C", "2a", 0.2371, 0.8397, 0.3871], ["C", "2a", 0.278, 0.1412, 0.579], ["C", "2a", 0.2959, 0.3049, 0.4101], ["C", "2a", 0.3614, 0.5599, 0.6725], ["C", "2a", 0.367, 0.6563, 0.278], ["C", "2a", 0.3923, 0.238, 0.5328], ["C", "2a", 0.3911, 0.465, 0.0998], ["C", "2a", 0.4207, 0.9935, 0.7936], ["C", "2a", 0.4314, 0.0898, 0.7019], ["H", "2a", 0.0256, 0.5366, 0.4628], ["H", "2a", 0.007, 0.3192, 0.2335], ["H", "2a", 0.0275, 0.5089, 0.8518], ["H", "2a", 0.0657, 0.9091, 0.0287], ["H", "2a", 0.0272, 0.6788, 0.1537], ["H", "2a", 0.0661, 0.8094, 0.3442], ["H", "2a", 0.151, 0.0585, 0.0324], ["H", "2a", 0.2494, 0.866, 0.5017], ["H", "2a", 0.2729, 0.478, 0.686], ["H", "2a", 0.2697, 0.9406, 0.7799], ["H", "2a", 0.2713, 0.916, 0.3233], ["H", "2a", 0.3915, 0.5641, 0.5602], ["H", "2a", 0.3838, 0.3778, 0.3722], ["H", "2a", 0.521, 0.5622, 0.7515], ["O", "2a", 0.2404, 0.6595, 0.7057], ["N", "2a", 0.3936, 0.7455, 0.3803], ["I", "2a", 0.4143, 0.3142, 0.971]], "relaxed_in": "r²SCAN+rVV10", "before_relaxation": {"source": "a measured one from the Crystallography Open Database", "space_group": "P2_1", "cell": {"a": 6.299, "b": 11.262, "c": 9.794, "beta": 103.97}, "sites": [["C", "2a", 0, 0, 0.0302], ["C", "2a", 0.0206, 0.674, 0.6163], ["C", "2a", 0.0699, 0.109, 0.5014], ["C", "2a", 0.0909, 0.2681, 0.3402], ["C", "2a", 0.1905, 0.6273, 0.1709], ["C", "2a", 0.1996, 0.5309, 0.0834], ["C", "2a", 0.2409, 0.8366, 0.3827], ["C", "2a", 0.2848, 0.1398, 0.5797], ["C", "2a", 0.2988, 0.3004, 0.416], ["C", "2a", 0.3302, 0.5584, 0.6677], ["C", "2a", 0.3717, 0.6559, 0.2778], ["C", "2a", 0.3914, 0.2352, 0.5351], ["C", "2a", 0.3948, 0.465, 0.1065], ["C", "2a", 0.4231, 0.9913, 0.7888], ["C", "2a", 0.43, 0.0892, 0.699], ["H", "2a", 0.0063, 0.5466, 0.4703], ["H", "2a", 0.025, 0.3099, 0.2592], ["H", "2a", 0.0356, 0.5024, 0.8799], ["H", "2a", 0.0487, 0.9217, 0.0139], ["H", "2a", 0.0634, 0.6724, 0.1576], ["H", "2a", 0.1096, 0.8244, 0.3104], ["H", "2a", 0.1141, 0.0562, 0.0291], ["H", "2a", 0.2071, 0.834, 0.4732], ["H", "2a", 0.2454, 0.489, 0.6753], ["H", "2a", 0.2971, 0.9455, 0.777], ["H", "2a", 0.3021, 0.9127, 0.3699], ["H", "2a", 0.3459, 0.5657, 0.573], ["H", "2a", 0.3731, 0.3636, 0.3876], ["H", "2a", 0.4722, 0.5514, 0.7309], ["O", "2a", 0.2265, 0.6569, 0.7019], ["N", "2a", 0.3977, 0.7441, 0.3748], ["I", "2a", 0.4206, 0.316, 0.9802]]}}, "values": {"formation_energy_eV_per_atom": -0.071, "energy_above_hull_meV_per_atom": 204, "cohesive_energy_eV_per_atom": 4.99, "band_gap_eV": 2.8, "gap_is_direct": false, "least_direct_gap_eV": 2.82, "density_g_per_cm3": 1.86, "volume_Å3_per_atom": 9.79, "magnetic_order": "none", "formation_energy_with_spin_orbit_eV_per_atom": -0.07, "band_gap_with_spin_orbit_eV": 2.8, "least_direct_gap_with_spin_orbit_eV": 2.81, "covalent_groups_of_non_metals_per_formula_unit": {"C15H14INO": 1}, "dimensions_of_bonding": 0, "is_polar": true, "nearest_neighbours_Å": {"C–H": 1.08, "C–O": 1.36, "C–N": 1.37, "C–C": 1.38, "C–I": 2.11}, "neighbours": {"C1": "3 H at 1.09 Å and 1 C at 1.50 Å", "C2": "1 O at 1.36 Å and 2 C at 1.39 and 1.41 Å", "C3, C4, C5, C9 and C14": "1 H at 1.08 Å and 2 C at 1.38 to 1.41 Å (C–C–C 118 to 122°)", "C6, C8 and C15": "3 C at 1.39 to 1.50 Å", "C7": "3 H at 1.09 Å and 1 N at 1.44 Å", "C10": "3 H (2 at 1.09 and 1 at 1.10 Å) and 1 O at 1.42 Å", "C11 and C12": "1 N at 1.37 to 1.39 Å and 2 C at 1.39 to 1.42 Å", "C13": "2 C at 1.39 and 1.41 Å (123° apart) and 1 I at 2.11 Å", "H1, H2, H3, H4, H5, H6, H7, H8, H9, H10, H11, H12, H13 and H14": "1 C at 1.08 to 1.10 Å", "O": "2 C at 1.36 and 1.42 Å (117° apart)", "N": "3 C (1 at 1.37, 1 at 1.39 and 1 at 1.44 Å)", "I": "1 C at 2.11 Å"}, "lowest_mixture_of_other_formulas": [{"formula": "C", "share_of_atoms": 0.406}, {"formula": "CH4", "space_group": "I-43m", "share_of_atoms": 0.312, "formation_energy_eV_per_atom": -0.258, "structure_is_from": "the Materials Project"}, {"formula": "NH4I", "space_group": "P4/nmm", "share_of_atoms": 0.188, "formation_energy_eV_per_atom": -0.499, "structure_is_from": "the Materials Project"}, {"formula": "H2O", "space_group": "R-3", "share_of_atoms": 0.094, "formation_energy_eV_per_atom": -1.067, "structure_is_from": "the Materials Project"}], "energy_above_that_mixture_meV_per_atom": 204}, "measured": ["Measured at an unlisted temperature: a = 6.299 Å, b = 11.262 Å, c = 9.794 Å and β = 103.97° (Chem.Commun., 2013; COD 7109672). The relaxed volume is 7.1% smaller. In the measured cell, the relaxed fractional coordinates put every atom but H within 0.20 Å of its measured place, and every H within 0.52 Å. A measured place of H is often rough, above all where it was found with X-rays, which hardly see H and put it too near the atom that it is bonded to."], "notes_on_the_results": {"notes": ["DFT reaches this structure both by itself and after a learned potential has taken the relaxation's first steps. No distortion of lower symmetry was looked for, except any that an order of spins or orbitals brings, so the crystal may be unstable against one.", "Its volume ends 7% smaller than in the measured structure from which it began. The calculation leaves out thermal and zero-point expansion.", "The strongest bonds, judged by their lengths, form separate C₁₅H₁₄ONI groups, and the shortest contact between those is H–H at 2.16 Å. Between atoms other than H it is C–C at 3.29 Å.", "No moments survive from a start with parallel spins.", "The band gap is indirect, from the zone-boundary point k = (0.5, 0, −0.5) to a point near k = (0.38, 0, −0.14). At their nearest, the two edges' k-points lie 0.26 Å⁻¹ apart. The least direct gap lies at a point near k = (0.43, 0, −0.24). Here k is in the reciprocal axes of the conventional cell."]}, "run_times": {"relaxation_and_ground_state": ["The learned potential PET-MAD, first guess at the structure, which DFT may not use (64 atoms): 57 s on 4 vCPUs (AMD EPYC).", "r²SCAN+rVV10 single point, 3 runs (64 atoms, 12 k-points): from 13 s to 22 s (spin-polarised) on 16 vCPUs (Intel Xeon), summing to 56 s.", "r²SCAN+rVV10 relaxation, 5 runs (64 atoms): from 10 s (20 k-points, 2 steps) to 73 s (12 k-points, 14 steps) on 16 vCPUs, summing to 3.5 min.", "r²SCAN+rVV10 single point with band energies, 3 runs (64 atoms, 20 k-points): from 26 s (bands at 11 k-points) to 60 s (bands at 65 k-points) on 16 vCPUs (Intel Xeon), summing to 1.9 min.", "r²SCAN+rVV10+SOC single point with band energies (64 atoms, 12 k-points, bands at 17 k-points): 60 s on 16 vCPUs (Intel Xeon).", "Together these used 2.0 vCPU-hours."]}}